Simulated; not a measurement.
{"formula": "C11H14CuN4O7", "space_group": "P-1", "property": "relaxed structure and formation energy", "method": {"name": "r²SCAN+rVV10", "program": "dft", "known_error": "On molecular and organic crystals with hydrogen in our tests, none with a Hubbard U, it put 14 formation energies 0.1 eV per atom below their measured enthalpies, and made volumes 5% too small, on average. Its competing phases and elements may have used any of our builds. Put on one zero, their energies agreed within 0.13 meV per atom in nine of ten, but about one magnetic run in fifty ended in another state."}, "notes": ["The hull is built from a list of measured and predicted phases of these elements, in the same method. Most of those were relaxed by a learned potential and then loosely by DFT, which in a few left the potential's cell as it was.", "In our tests the cohesive energies of 22 transition metals missed by 0.4 eV per atom on average, and a compound carries its elements' errors in proportion.", "The formation energy leaves out zero-point energy, which matters with so much hydrogen, and in our tests those of compounds rich in N–H bonds lay 0.06 to 0.19 eV per atom below their measured enthalpies.", "The cohesive energy is relative to free atoms, and not to free molecules.", "An organic compound can lie far above the hull and still keep, since its bonds change only over high barriers.", "The groups are judged by their atoms' distances, and leave out bonds to metals.", "A label such as C1 counts that element's sites, in the structure's order.", "The formation energy is relative to fcc Cu, graphite, O₂ molecules, N₂ molecules and H₂ molecules.", "Our list of phases has no other structure of this formula, so none was compared.", "r²SCAN binds monovalent Cu in oxides too weakly against divalent Cu and the metal, by about 0.1 eV for each Cu atom in our test against measurement. So it makes Cu₂O unstable against CuO and Cu, though the real one is stable.", "Without a U, the gap in r²SCAN+rVV10 of a compound with moments on an open d shell can be several times too narrow.", "r²SCAN+rVV10 can choose the wrong magnetic order, or give one to a crystal that really has none."], "caution": "Some of these results are doubtful; see the notes after them.", "structure": {"cell": {"a": 7.403, "b": 9.576, "c": 11.001, "alpha": 108.44, "beta": 96.93, "gamma": 113.45}, "sites": [["Cu", "2i", 0.0293, 0.2565, 0.0406], ["C", "2i", 0.0578, 0.2817, 0.3034], ["C", "2i", 0.093, 0.6577, 0.7281], ["C", "2i", 0.1492, 0.1769, 0.8059], ["C", "2i", 0.2081, 0.6099, 0.6494], ["C", "2i", 0.2286, 0.6203, 0.0392], ["C", "2i", 0.2371, 0.6086, 0.9007], ["C", "2i", 0.2423, 0.1222, 0.7137], ["C", "2i", 0.2832, 0.0877, 0.9485], ["C", "2i", 0.3415, 0.5599, 0.7011], ["C", "2i", 0.3561, 0.5574, 0.8278], ["C", "2i", 0.3663, 0.057, 0.7503], ["O", "2i", 0.0989, 0.2718, 0.4117], ["O", "2i", 0.1279, 0.8155, 0.4176], ["O", "2i", 0.1246, 0.6915, 0.089], ["O", "2i", 0.1347, 0.2387, 0.2079], ["O", "2i", 0.3155, 0.5609, 0.0958], ["O", "2i", 0.3317, 0.6336, 0.3668], ["O", "2i", 0.3523, 0.1207, 0.4193], ["N", "2i", 0.1127, 0.6572, 0.8496], ["N", "2i", 0.1699, 0.1635, 0.9242], ["N", "2i", 0.2877, 0.0505, 0.0565], ["N", "2i", 0.3867, 0.0397, 0.8658], ["H", "2i", 0.0532, 0.2319, 0.785], ["H", "2i", 0.056, 0.7845, 0.4807], ["H", "2i", 0.194, 0.7434, 0.3931], ["H", "2i", 0.196, 0.6124, 0.5512], ["H", "2i", 0.2209, 0.133, 0.6188], ["H", "2i", 0.244, 0.1098, 0.1326], ["H", "2i", 0.258, 0.1661, 0.4061], ["H", "2i", 0.2686, 0.0115, 0.4201], ["H", "2i", 0.345, 0.6206, 0.2771], ["H", "2i", 0.4004, 0.0196, 0.082], ["H", "2i", 0.435, 0.5229, 0.6427], ["H", "2i", 0.4587, 0.5191, 0.8704], ["H", "2i", 0.4519, 0.0159, 0.6863], ["H", "2i", 0.4601, 0.7253, 0.4334]], "relaxed_in": "r²SCAN+rVV10", "before_relaxation": {"source": "a measured one from the Crystallography Open Database", "space_group": "P-1", "cell": {"a": 7.522, "b": 9.754, "c": 11.349, "alpha": 108.87, "beta": 96.53, "gamma": 111.55}, "sites": [["Cu", "2i", 0.0256, 0.2559, 0.0409], ["C", "2i", 0.0504, 0.2802, 0.2961], ["C", "2i", 0.0997, 0.6574, 0.7339], ["C", "2i", 0.1527, 0.1774, 0.8122], ["C", "2i", 0.2105, 0.6071, 0.6577], ["C", "2i", 0.2248, 0.6182, 0.0369], ["C", "2i", 0.2394, 0.6079, 0.902], ["C", "2i", 0.2485, 0.1256, 0.7253], ["C", "2i", 0.2818, 0.088, 0.9503], ["C", "2i", 0.3412, 0.5568, 0.7085], ["C", "2i", 0.3547, 0.5558, 0.8313], ["C", "2i", 0.3695, 0.0604, 0.7606], ["O", "2i", 0.0888, 0.2724, 0.4011], ["O", "2i", 0.1194, 0.8214, 0.4212], ["O", "2i", 0.1223, 0.6904, 0.0844], ["O", "2i", 0.1251, 0.2359, 0.2027], ["O", "2i", 0.3072, 0.5572, 0.091], ["O", "2i", 0.3275, 0.6399, 0.3642], ["O", "2i", 0.3507, 0.1254, 0.4261], ["N", "2i", 0.1166, 0.658, 0.8528], ["N", "2i", 0.1682, 0.1631, 0.9272], ["N", "2i", 0.2835, 0.0508, 0.0556], ["N", "2i", 0.3858, 0.0408, 0.8716], ["H", "2i", 0.0732, 0.2247, 0.7917], ["H", "2i", 0.074, 0.81, 0.467], ["H", "2i", 0.191, 0.771, 0.396], ["H", "2i", 0.1992, 0.6065, 0.575], ["H", "2i", 0.233, 0.1339, 0.6457], ["H", "2i", 0.24, 0.094, 0.115], ["H", "2i", 0.286, 0.162, 0.416], ["H", "2i", 0.294, 0.048, 0.424], ["H", "2i", 0.335, 0.63, 0.304], ["H", "2i", 0.383, 0.024, 0.073], ["H", "2i", 0.4201, 0.5236, 0.6596], ["H", "2i", 0.4401, 0.5206, 0.8647], ["H", "2i", 0.4421, 0.029, 0.7051], ["H", "2i", 0.442, 0.71, 0.425]]}}, "values": {"formation_energy_eV_per_atom": -0.486, "energy_above_hull_meV_per_atom": 161, "cohesive_energy_eV_per_atom": 4.83, "band_gap_eV": 1.77, "gap_is_direct": false, "least_direct_gap_eV": 1.79, "density_g_per_cm3": 1.93, "volume_Å3_per_atom": 8.8, "magnetic_order": "antiferromagnetic", "kind_of_order_is_decided_in_this_method": false, "net_moment_μB_per_formula_unit": 0.0, "covalent_groups_of_non_metals_per_formula_unit": {"C7H3NO4": 1, "C4H5N3": 1, "H2O": 3}, "dimensions_of_bonding": 0, "is_polar": false, "nearest_neighbours_Å": {"O–H": 0.97, "N–H": 1.02, "C–H": 1.08, "C–O": 1.24, "C–N": 1.33, "Cu–N": 1.9}, "neighbours": {"Cu": "3 N (1 at 1.90, 1 at 1.96 and 1 at 2.68 Å) and 3 O (1 at 2.00, 1 at 2.02 and 1 at 2.65 Å)", "C1 and C5": "2 O at 1.24 to 1.29 Å (124 to 125° apart) and 1 C at 1.50 Å", "C2 and C6": "1 N at 1.33 Å and 2 C at 1.39 to 1.50 Å", "C3 and C11": "1 H at 1.08 to 1.09 Å, 1 N at 1.33 to 1.34 Å and 1 C at 1.38 to 1.39 Å (N–C–C 122 to 123°)", "C4, C7, C9 and C10": "1 H at 1.08 Å and 2 C at 1.38 to 1.39 Å (C–C–C 117 to 120°)", "C8": "3 N (1 at 1.34, 1 at 1.35 and 1 at 1.36 Å)", "O1": "1 C at 1.24 Å", "O2, O6 and O7": "2 H at 0.97 to 0.99 Å (106 to 109° apart)", "O3 and O4": "1 C at 1.28 to 1.29 Å and 1 Cu at 2.00 to 2.02 Å (C–O–Cu 114 to 115°)", "O5": "1 C at 1.24 Å and 1 Cu at 2.65 Å (C–O–Cu 105°)", "N1 and N2": "2 C at 1.33 to 1.36 Å (117 to 123° apart) and 1 Cu at 1.90 to 1.96 Å", "N3": "2 H at 1.02 and 1.03 Å (117° apart), 1 C at 1.34 Å and 1 Cu at 2.68 Å (C–N–Cu 102°)", "N4": "2 C at 1.33 and 1.35 Å (118° apart)", "H1, H4, H5, H11, H12 and H13": "1 C at 1.08 to 1.09 Å", "H2, H7 and H9": "1 O at 0.97 to 0.98 Å, facing 1 O at 1.80 to 1.85 Å (O–H···O 168 to 174°)", "H3, H8 and H14": "1 O at 0.98 to 0.99 Å, facing 1 O at 1.72 to 1.74 Å (O–H···O 165 to 177°)", "H6": "1 N at 1.02 Å, facing 1 O at 1.78 Å (N–H···O 154°)", "H10": "1 N at 1.03 Å, facing 1 N at 1.96 Å (N–H···N 179°)"}, "shortest_distances_of_other_pairs_Å": {"Cu–C": 2.79}, "lowest_mixture_of_other_formulas": [{"formula": "NH4HCO3", "space_group": "Pccn", "share_of_atoms": 0.473, "formation_energy_eV_per_atom": -0.965, "structure_is_from": "the Materials Project"}, {"formula": "NH4CH2O2N", "space_group": "Ibam", "share_of_atoms": 0.26, "formation_energy_eV_per_atom": -0.731, "structure_is_from": "the Materials Project"}, {"formula": "C", "share_of_atoms": 0.226}, {"formula": "Cu", "share_of_atoms": 0.027}, {"formula": "N2", "space_group": "P4_2/mnm", "share_of_atoms": 0.013, "formation_energy_eV_per_atom": -0.047, "structure_is_from": "the Materials Project"}], "energy_above_that_mixture_meV_per_atom": 161}, "measured": ["Measured at an unlisted temperature: a = 7.522 Å, b = 9.754 Å, c = 11.349 Å, α = 108.87°, β = 96.53° and γ = 111.55° (Altin et al., Zeitschrift für Kristallographie - New Crystal Structures 219, 35, 2004; COD 8100006). The relaxed volume is 7.9% smaller. In the measured cell, the relaxed fractional coordinates put every atom but H within 0.14 Å of its measured place, and every H within 0.34 Å. A measured place of H is often rough, above all where it was found with X-rays, which hardly see H and put it too near the atom that it is bonded to."], "notes_on_the_results": {"notes": ["DFT reaches this structure both by itself and after a learned potential has taken the relaxation's first steps. No distortion of lower symmetry was looked for, except any that an order of spins or orbitals brings, so the crystal may be unstable against one.", "The lowest orders that were compared lie within 1 meV per magnetic atom of each other, so in this method the crystal would order only below about 10 K, if at all, unless other pairs of spins couple more strongly.", "Its volume ends 8% smaller than in the measured structure from which it began. The calculation leaves out thermal and zero-point expansion.", "The strongest bonds, judged by their lengths, form separate CuC₁₁O₄N₄H₈ and H₂O groups, and the shortest contact between those is O–H at 1.72 Å. That joins two of one kind of part, and not parts of different kinds. Between atoms other than H it is Cu–O at 2.65 Å.", "The magnetic order is undecided, since the lowest states are too close to rank with confidence.", "The band gap is indirect, from the zone-boundary point k = (0, 0, 0.5) to the zone-boundary point k = (0.5, −0.5, 0). The least direct gap lies at the zone-boundary point k = (0, 0, 0.5). Here k is in the reciprocal axes of the conventional cell."]}, "run_times": {"relaxation_and_ground_state": ["The learned potential PET-MAD, first guess at the structure, which DFT may not use (74 atoms): 74 s on 4 vCPUs (AMD EPYC).", "r²SCAN+rVV10 single point, 24 runs: from 14 s (74 atoms, 12 k-points, spin-polarised, light settings) to 37 s (74 atoms, 18 k-points, spin-polarised) on 16 vCPUs, summing to 9.2 min.", "r²SCAN+rVV10 relaxation, 4 runs (74 atoms, spin-polarised): from 51 s (12 k-points, 10 steps) to 2.3 min (60 k-points, 2 steps) on 16 vCPUs (Intel Xeon), summing to 7.0 min.", "r²SCAN+rVV10 single point with band energies, 2 runs (74 atoms, 60 k-points, spin-polarised): 2.8 min (bands at 38 k-points) and 3.7 min (bands at 95 k-points) on 16 vCPUs.", "Together these used 6.1 vCPU-hours."]}}